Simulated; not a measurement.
{"series": "A film of wurtzite AlN (0001), 8 cation planes thick, at the polar bulk's lattice, between Ru(0001) electrodes", "what_changes": "the foreign atoms at the top face", "about": "These values are gathered from the members' own records, and the series may have further members that aren't given here. A pair of members is compared in the methods that have both. The methods disagree on it if two put it in opposite orders, each by more than any stated margin, and it's otherwise too close to tell if one is within that margin. Signs are counted likewise. A percentage is null where the mean size is within the margin. Agreement between methods doesn't show that they're right.", "quantities": [{"quantity": "the electron barrier at the top electrode, with the polarisation pointing towards it, with HSE06's band edges, in eV", "methods_and_checks": ["Each is a shorted, periodic stack at 0 K, relaxed in r²SCAN+rVV10 in VASP from one domain, with interfaces that the learned potential PET-MAD proposed. The other methods are single points on that structure. The electrodes are strained onto the film, by amounts and in cells that can differ between members. An alloy is one ordered arrangement. A stack with an electrode of pure Fe, Co or Ni has collinear spin, and any other has no spin, even if it's magnetic. A barrier is the distance from the Fermi level to the film's band edge, extrapolated to its outermost cations along the straight line of the electrostatic potential at its middle's atoms, whose slope is the field. In a polar (001) fluorite that line is fitted with a tail from each face, which falls to 31% a plane, so its field is the one that the middle would have without the faces' distortions. The values with HSE06's edges are r²SCAN+rVV10's, moved by HSE06's shift of the edge in the film's bulk, so for one bulk their changes are r²SCAN+rVV10's own. These ideal interfaces miss our marks against measured ones, which are rough, oxidised and full of defects. Our 52 barriers with HSE06's edges are a mean of 0.6 eV (28%) off, counting three that we couldn't calculate as wholly wrong, and their changes between electrodes 0.47 eV (94%), with 71% of signs right. In GaN the Fermi level always came out too near the valence band, by up to 1.2 eV. In our own tests, HSE06 in the whole stack differed from its edges alone by a mean of 0.15 eV, and by up to 0.7 (25%). An electrode twice as thick moved two stacks' barriers by up to 0.07 eV (3%), and Quantum ESPRESSO matched VASP's PBEsol barriers to a mean of 0.01 eV (under 1%). Faces of nearly the same energy can have very different barriers, and the search can miss a lower one. Between HfO₂, Hf₀.₅Zr₀.₅O₂ and ZrO₂ on one electrode, beyond the usual shift between those films, 30% of the barriers differed by over 0.25 eV (14% of their mean), and the worst by 2.5 eV, which can reverse the change on switching. So such a difference may come from the face that was found, and not from the film or electrode."], "members": [{"member": "1/3 H added for each outermost cation", "note": "It has doubts on the k-mesh.", "HSE06's edges on r²SCAN+rVV10's line-up": 3.2}, {"member": "no change", "note": "It has doubts on the k-mesh.", "HSE06's edges on r²SCAN+rVV10's line-up": 3.28}]}, {"quantity": "the electron barrier at the top electrode, with the polarisation pointing towards it, in eV", "methods_and_checks": ["Each is a shorted, periodic stack at 0 K, relaxed in r²SCAN+rVV10 in VASP from one domain, with interfaces that the learned potential PET-MAD proposed. The other methods are single points on that structure. The electrodes are strained onto the film, by amounts and in cells that can differ between members. An alloy is one ordered arrangement. A stack with an electrode of pure Fe, Co or Ni has collinear spin, and any other has no spin, even if it's magnetic. A barrier is the distance from the Fermi level to the film's band edge, extrapolated to its outermost cations along the straight line of the electrostatic potential at its middle's atoms, whose slope is the field. In a polar (001) fluorite that line is fitted with a tail from each face, which falls to 31% a plane, so its field is the one that the middle would have without the faces' distortions. These ideal interfaces miss our marks against measured ones, which are rough, oxidised and full of defects. Our 52 barriers with HSE06's edges are a mean of 0.6 eV (28%) off, counting three that we couldn't calculate as wholly wrong, and their changes between electrodes 0.47 eV (94%), with 71% of signs right. In GaN the Fermi level always came out too near the valence band, by up to 1.2 eV. In our own tests, HSE06 in the whole stack differed from its edges alone by a mean of 0.15 eV, and by up to 0.7 (25%). An electrode twice as thick moved two stacks' barriers by up to 0.07 eV (3%), and Quantum ESPRESSO matched VASP's PBEsol barriers to a mean of 0.01 eV (under 1%). Faces of nearly the same energy can have very different barriers, and the search can miss a lower one. Between HfO₂, Hf₀.₅Zr₀.₅O₂ and ZrO₂ on one electrode, beyond the usual shift between those films, 30% of the barriers differed by over 0.25 eV (14% of their mean), and the worst by 2.5 eV, which can reverse the change on switching. So such a difference may come from the face that was found, and not from the film or electrode."], "members": [{"member": "1/3 H added for each outermost cation", "note": "It has doubts on the k-mesh.", "r²SCAN+rVV10": 3.11, "PBEsol": 2.62, "LDA": 2.7, "RPBE": 2.7, "TASK": 3.93}, {"member": "no change", "note": "It has doubts on the k-mesh.", "r²SCAN+rVV10": 3.19, "PBEsol": 2.7, "LDA": 2.79, "RPBE": 2.79, "TASK": 4.01}], "agreement": {"margin": 0.05, "all methods": {"on_each_member's_sign": {"agree": 2, "disagree": 0}, "on_each_pair's_order": {"agree": 1, "disagree": 0}}, "PBEsol against r²SCAN+rVV10": {"on_each_member's_sign": {"agree": 2, "disagree": 0}, "on_each_pair's_order": {"agree": 1, "disagree": 0}, "mean_difference": -0.49, "mean_absolute_difference_as_percent_of_the_mean_size": 15.6, "mean_absolute_difference_in_changes_between_members_as_percent_of_their_mean_size": 0.0}, "LDA against r²SCAN+rVV10": {"on_each_member's_sign": {"agree": 2, "disagree": 0}, "on_each_pair's_order": {"agree": 1, "disagree": 0}, "mean_difference": -0.405, "mean_absolute_difference_as_percent_of_the_mean_size": 12.9, "mean_absolute_difference_in_changes_between_members_as_percent_of_their_mean_size": 12.5}, "RPBE against r²SCAN+rVV10": {"on_each_member's_sign": {"agree": 2, "disagree": 0}, "on_each_pair's_order": {"agree": 1, "disagree": 0}, "mean_difference": -0.405, "mean_absolute_difference_as_percent_of_the_mean_size": 12.9, "mean_absolute_difference_in_changes_between_members_as_percent_of_their_mean_size": 12.5}, "TASK against r²SCAN+rVV10": {"on_each_member's_sign": {"agree": 2, "disagree": 0}, "on_each_pair's_order": {"agree": 1, "disagree": 0}, "mean_difference": 0.82, "mean_absolute_difference_as_percent_of_the_mean_size": 26.0, "mean_absolute_difference_in_changes_between_members_as_percent_of_their_mean_size": 0.0}}}, {"quantity": "the electron barrier at the top electrode, with the polarisation pointing away from it, with HSE06's band edges, in eV", "methods_and_checks": ["Each is a shorted, periodic stack at 0 K, relaxed in r²SCAN+rVV10 in VASP from one domain, with interfaces that the learned potential PET-MAD proposed. The other methods are single points on that structure. The electrodes are strained onto the film, by amounts and in cells that can differ between members. An alloy is one ordered arrangement. A stack with an electrode of pure Fe, Co or Ni has collinear spin, and any other has no spin, even if it's magnetic. A barrier is the distance from the Fermi level to the film's band edge, extrapolated to its outermost cations along the straight line of the electrostatic potential at its middle's atoms, whose slope is the field. In a polar (001) fluorite that line is fitted with a tail from each face, which falls to 31% a plane, so its field is the one that the middle would have without the faces' distortions. The values with HSE06's edges are r²SCAN+rVV10's, moved by HSE06's shift of the edge in the film's bulk, so for one bulk their changes are r²SCAN+rVV10's own. These ideal interfaces miss our marks against measured ones, which are rough, oxidised and full of defects. Our 52 barriers with HSE06's edges are a mean of 0.6 eV (28%) off, counting three that we couldn't calculate as wholly wrong, and their changes between electrodes 0.47 eV (94%), with 71% of signs right. In GaN the Fermi level always came out too near the valence band, by up to 1.2 eV. In our own tests, HSE06 in the whole stack differed from its edges alone by a mean of 0.15 eV, and by up to 0.7 (25%). An electrode twice as thick moved two stacks' barriers by up to 0.07 eV (3%), and Quantum ESPRESSO matched VASP's PBEsol barriers to a mean of 0.01 eV (under 1%). Faces of nearly the same energy can have very different barriers, and the search can miss a lower one. Between HfO₂, Hf₀.₅Zr₀.₅O₂ and ZrO₂ on one electrode, beyond the usual shift between those films, 30% of the barriers differed by over 0.25 eV (14% of their mean), and the worst by 2.5 eV, which can reverse the change on switching. So such a difference may come from the face that was found, and not from the film or electrode."], "members": [{"member": "1/3 H added for each outermost cation", "note": "It has doubts on the k-mesh.", "HSE06's edges on r²SCAN+rVV10's line-up": 3.2}, {"member": "no change", "note": "It has doubts on the k-mesh.", "HSE06's edges on r²SCAN+rVV10's line-up": 3.13}]}, {"quantity": "the electron barrier at the top electrode, with the polarisation pointing away from it, in eV", "methods_and_checks": ["Each is a shorted, periodic stack at 0 K, relaxed in r²SCAN+rVV10 in VASP from one domain, with interfaces that the learned potential PET-MAD proposed. The other methods are single points on that structure. The electrodes are strained onto the film, by amounts and in cells that can differ between members. An alloy is one ordered arrangement. A stack with an electrode of pure Fe, Co or Ni has collinear spin, and any other has no spin, even if it's magnetic. A barrier is the distance from the Fermi level to the film's band edge, extrapolated to its outermost cations along the straight line of the electrostatic potential at its middle's atoms, whose slope is the field. In a polar (001) fluorite that line is fitted with a tail from each face, which falls to 31% a plane, so its field is the one that the middle would have without the faces' distortions. These ideal interfaces miss our marks against measured ones, which are rough, oxidised and full of defects. Our 52 barriers with HSE06's edges are a mean of 0.6 eV (28%) off, counting three that we couldn't calculate as wholly wrong, and their changes between electrodes 0.47 eV (94%), with 71% of signs right. In GaN the Fermi level always came out too near the valence band, by up to 1.2 eV. In our own tests, HSE06 in the whole stack differed from its edges alone by a mean of 0.15 eV, and by up to 0.7 (25%). An electrode twice as thick moved two stacks' barriers by up to 0.07 eV (3%), and Quantum ESPRESSO matched VASP's PBEsol barriers to a mean of 0.01 eV (under 1%). Faces of nearly the same energy can have very different barriers, and the search can miss a lower one. Between HfO₂, Hf₀.₅Zr₀.₅O₂ and ZrO₂ on one electrode, beyond the usual shift between those films, 30% of the barriers differed by over 0.25 eV (14% of their mean), and the worst by 2.5 eV, which can reverse the change on switching. So such a difference may come from the face that was found, and not from the film or electrode."], "members": [{"member": "1/3 H added for each outermost cation", "note": "It has doubts on the k-mesh.", "r²SCAN+rVV10": 3.1, "PBEsol": 2.57, "LDA": 2.67, "RPBE": 2.66, "TASK": 3.97}, {"member": "no change", "note": "It has doubts on the k-mesh.", "r²SCAN+rVV10": 3.04, "PBEsol": 2.52, "LDA": 2.62, "RPBE": 2.61, "TASK": 3.88}], "agreement": {"margin": 0.05, "all methods": {"on_each_member's_sign": {"agree": 2, "disagree": 0}, "on_each_pair's_order": {"agree": 0, "disagree": 0, "too_close_to_tell": 1}}, "PBEsol against r²SCAN+rVV10": {"on_each_member's_sign": {"agree": 2, "disagree": 0}, "on_each_pair's_order": {"agree": 0, "disagree": 0, "too_close_to_tell": 1}, "mean_difference": -0.525, "mean_absolute_difference_as_percent_of_the_mean_size": 17.1, "mean_absolute_difference_in_changes_between_members_as_percent_of_their_mean_size": 16.7}, "LDA against r²SCAN+rVV10": {"on_each_member's_sign": {"agree": 2, "disagree": 0}, "on_each_pair's_order": {"agree": 0, "disagree": 0, "too_close_to_tell": 1}, "mean_difference": -0.425, "mean_absolute_difference_as_percent_of_the_mean_size": 13.8, "mean_absolute_difference_in_changes_between_members_as_percent_of_their_mean_size": 16.7}, "RPBE against r²SCAN+rVV10": {"on_each_member's_sign": {"agree": 2, "disagree": 0}, "on_each_pair's_order": {"agree": 0, "disagree": 0, "too_close_to_tell": 1}, "mean_difference": -0.435, "mean_absolute_difference_as_percent_of_the_mean_size": 14.2, "mean_absolute_difference_in_changes_between_members_as_percent_of_their_mean_size": 16.7}, "TASK against r²SCAN+rVV10": {"on_each_member's_sign": {"agree": 2, "disagree": 0}, "on_each_pair's_order": {"agree": 1, "disagree": 0}, "mean_difference": 0.855, "mean_absolute_difference_as_percent_of_the_mean_size": 27.9, "mean_absolute_difference_in_changes_between_members_as_percent_of_their_mean_size": 50.0}}}, {"quantity": "the upward polarisation in the film's middle, as a share of the bulk's at the same strain, after relaxing from the upward state", "methods_and_checks": ["Each is a shorted, periodic stack at 0 K, relaxed in r²SCAN+rVV10 in VASP from one domain, with interfaces that the learned potential PET-MAD proposed. The other methods are single points on that structure. The electrodes are strained onto the film, by amounts and in cells that can differ between members. An alloy is one ordered arrangement. A stack with an electrode of pure Fe, Co or Ni has collinear spin, and any other has no spin, even if it's magnetic. The barriers' changes on switching also miss our mark. Eight are a mean of 0.7 eV (130%) from measured ones, which is worse than guessing no change. SrRuO₃'s screening length on BaTiO₃ is 2.1 and 3.4 times two measured ones. An electrode twice as thick moved two stacks' changes by 0.05 eV (14 and 10%). Faces of nearly the same energy can have very different barriers, and the search can miss a lower one. Between HfO₂, Hf₀.₅Zr₀.₅O₂ and ZrO₂ on one electrode, beyond the usual shift between those films, 30% of the barriers differed by over 0.25 eV (14% of their mean), and the worst by 2.5 eV, which can reverse the change on switching. So such a difference may come from the face that was found, and not from the film or electrode."], "members": [{"member": "1/3 H added for each outermost cation", "note": "It has doubts on the k-mesh.", "r²SCAN+rVV10": 1.0}, {"member": "no change", "note": "It has doubts on the k-mesh.", "r²SCAN+rVV10": 1.0}]}, {"quantity": "the top electrode's electron barrier with the polarisation pointing away from it, less that with it pointing towards it, in eV", "methods_and_checks": ["Each is a shorted, periodic stack at 0 K, relaxed in r²SCAN+rVV10 in VASP from one domain, with interfaces that the learned potential PET-MAD proposed. The other methods are single points on that structure. The electrodes are strained onto the film, by amounts and in cells that can differ between members. An alloy is one ordered arrangement. A stack with an electrode of pure Fe, Co or Ni has collinear spin, and any other has no spin, even if it's magnetic. A barrier is the distance from the Fermi level to the film's band edge, extrapolated to its outermost cations along the straight line of the electrostatic potential at its middle's atoms, whose slope is the field. In a polar (001) fluorite that line is fitted with a tail from each face, which falls to 31% a plane, so its field is the one that the middle would have without the faces' distortions. A cubic electrode on a perovskite starts from one registry in both polarities, and otherwise each polarity has its own lowest interfaces. A change in their bonding can outweigh the imperfect screening, and reverse the sign. The barriers' changes on switching also miss our mark. Eight are a mean of 0.7 eV (130%) from measured ones, which is worse than guessing no change. SrRuO₃'s screening length on BaTiO₃ is 2.1 and 3.4 times two measured ones. An electrode twice as thick moved two stacks' changes by 0.05 eV (14 and 10%). Faces of nearly the same energy can have very different barriers, and the search can miss a lower one. Between HfO₂, Hf₀.₅Zr₀.₅O₂ and ZrO₂ on one electrode, beyond the usual shift between those films, 30% of the barriers differed by over 0.25 eV (14% of their mean), and the worst by 2.5 eV, which can reverse the change on switching. So such a difference may come from the face that was found, and not from the film or electrode."], "members": [{"member": "1/3 H added for each outermost cation", "note": "It has doubts on the k-mesh.", "r²SCAN+rVV10": 0.0, "PBEsol": -0.05, "LDA": -0.04, "RPBE": -0.04, "TASK": 0.03}, {"member": "no change", "note": "It has doubts on the k-mesh.", "r²SCAN+rVV10": -0.15, "PBEsol": -0.18, "LDA": -0.17, "RPBE": -0.18, "TASK": -0.13}], "agreement": {"margin": 0.05, "all methods": {"on_each_member's_sign": {"agree": 1, "disagree": 0, "too_close_to_tell": 1}, "on_each_pair's_order": {"agree": 1, "disagree": 0}}, "PBEsol against r²SCAN+rVV10": {"on_each_member's_sign": {"agree": 1, "disagree": 0, "too_close_to_tell": 1}, "on_each_pair's_order": {"agree": 1, "disagree": 0}, "mean_difference": -0.04, "mean_absolute_difference_as_percent_of_the_mean_size": 53.3, "mean_absolute_difference_in_changes_between_members_as_percent_of_their_mean_size": 13.3}, "LDA against r²SCAN+rVV10": {"on_each_member's_sign": {"agree": 1, "disagree": 0, "too_close_to_tell": 1}, "on_each_pair's_order": {"agree": 1, "disagree": 0}, "mean_difference": -0.03, "mean_absolute_difference_as_percent_of_the_mean_size": 40.0, "mean_absolute_difference_in_changes_between_members_as_percent_of_their_mean_size": 13.3}, "RPBE against r²SCAN+rVV10": {"on_each_member's_sign": {"agree": 1, "disagree": 0, "too_close_to_tell": 1}, "on_each_pair's_order": {"agree": 1, "disagree": 0}, "mean_difference": -0.035, "mean_absolute_difference_as_percent_of_the_mean_size": 46.7, "mean_absolute_difference_in_changes_between_members_as_percent_of_their_mean_size": 6.7}, "TASK against r²SCAN+rVV10": {"on_each_member's_sign": {"agree": 1, "disagree": 0, "too_close_to_tell": 1}, "on_each_pair's_order": {"agree": 1, "disagree": 0}, "mean_difference": 0.025, "mean_absolute_difference_as_percent_of_the_mean_size": 33.3, "mean_absolute_difference_in_changes_between_members_as_percent_of_their_mean_size": 6.7}}}, {"quantity": "the top electrode's effective screening length, in Å", "methods_and_checks": ["Each is a shorted, periodic stack at 0 K, relaxed in r²SCAN+rVV10 in VASP from one domain, with interfaces that the learned potential PET-MAD proposed. The other methods are single points on that structure. The electrodes are strained onto the film, by amounts and in cells that can differ between members. An alloy is one ordered arrangement. A stack with an electrode of pure Fe, Co or Ni has collinear spin, and any other has no spin, even if it's magnetic. A barrier is the distance from the Fermi level to the film's band edge, extrapolated to its outermost cations along the straight line of the electrostatic potential at its middle's atoms, whose slope is the field. In a polar (001) fluorite that line is fitted with a tail from each face, which falls to 31% a plane, so its field is the one that the middle would have without the faces' distortions. The effective screening length is ε₀ times the barrier's change on switching, over the displacement field's. A cubic electrode on a perovskite starts from one registry in both polarities, and otherwise each polarity has its own lowest interfaces. A change in their bonding can outweigh the imperfect screening, and reverse the sign. The barriers' changes on switching also miss our mark. Eight are a mean of 0.7 eV (130%) from measured ones, which is worse than guessing no change. SrRuO₃'s screening length on BaTiO₃ is 2.1 and 3.4 times two measured ones. An electrode twice as thick moved two stacks' changes by 0.05 eV (14 and 10%). Faces of nearly the same energy can have very different barriers, and the search can miss a lower one. Between HfO₂, Hf₀.₅Zr₀.₅O₂ and ZrO₂ on one electrode, beyond the usual shift between those films, 30% of the barriers differed by over 0.25 eV (14% of their mean), and the worst by 2.5 eV, which can reverse the change on switching. So such a difference may come from the face that was found, and not from the film or electrode."], "members": [{"member": "1/3 H added for each outermost cation", "note": "It has doubts on the k-mesh.", "r²SCAN+rVV10": 0.0}, {"member": "no change", "note": "It has doubts on the k-mesh.", "r²SCAN+rVV10": -0.005}]}]}